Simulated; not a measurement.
{"material": "amorphous SiO₂/largely crystalline HfO₂ with an oxide layer of 50% Ga and 50% Zr", "family": "dipole layers between amorphous silica and largely crystalline hafnia", "design": {"dopant": "Zr", "codopant": "Ga", "share": 50}, "added_cations_1e14_per_cm2": {"Ga": 3.63, "Zr": 3.63}, "method": "Learned potentials made this structure. NEP89 quenched the two films, and PET-MAD relaxed them, and then, with every mass set to 25 u, melted the middle of the stack at 5000 K, held it at 3200 K for 4.5 ps, cooled it to 1400 K in 9 ps and then to 100 K, and relaxed it. r²SCAN at 500 eV (PAW, Γ point, dipole correction) then relaxed it for up to 12 steps, towards 0.12 eV/Å. Atoms tagged 0 stayed where the potentials put them, and those tagged 2 moved as one body. The undoped stacks' and crystalline oxides' values were calculated beforehand in the DFT code, with the same PAW files. A threshold shift is the vacuum step of a blank, which is the same stack with a layer of HfO₂, less this stack's.", "check_against_measurements": "This method missed its check: for six elements, differences between mean shifts were 0.32 V off, where 0.25 was allowed and predicting no change gives 0.44. That supports a large change's direction, and not its size. The other quantities are unchecked. No measured shift was compared for Ga. No measured shift was compared for Zr.", "limits": "There is no silicon channel, gate metal or fixed charge, and the layer was put at the interface by hand. The potentials have no explicit long-range electrostatics. PET-MAD's energies favour large dipoles more than r²SCAN's do, so it probably exaggerates differences between layers. The slab's free faces can set its gap. The melt's height is fixed by an assumed volume for each oxide, which the added thickness mostly repeats.", "note": "This is one small glass. Its step scatters from glass to glass by 0.6 to 1.2 V, depending on the layer, so only the mean of many is a prediction. A state's shares are as the DFT code divides it among the atoms, and another division would give other shares.", "zero_of_the_shifts": "The blank only adds HfO₂ to HfO₂, which should shift nothing, yet its vacuum step lies 0.26 ± 0.05 V from that of the stack with no layer, for an unknown cause. So the zero of these shifts is unsure by about that much, and those from the blank were mostly more negative than the measured ones.", "threshold_shift_of_all_cells_V": {"mean": 0.006, "standard_error": 0.062, "cells": 125, "mean_from_the_stack_with_no_layer": 0.278}, "r2SCAN": {"vacuum_step_hafnia_less_silica_eV": -1.279, "slab_gap_eV": 3.915, "highest_filled_state_shares": {"Si": 0.0, "O": 0.95, "Hf": 0.04, "Ga": 0.01, "Zr": 0.0}, "lowest_empty_state_shares": {"Si": 0.12, "O": 0.49, "Hf": 0.0, "Ga": 0.39, "Zr": 0.0}, "threshold_shift_V": 0.012, "largest_force_left_eV_per_angstrom": 0.061, "dopants": {"Ga": {"effective_coordination_number": 4.06, "oxygen_bond_angstrom": 1.875, "share_of_its_oxygens_on_Si": 0.41, "share_of_its_oxygens_on_Hf": 0.47}, "Zr": {"effective_coordination_number": 4.95, "oxygen_bond_angstrom": 2.054, "share_of_its_oxygens_on_Si": 0.39, "share_of_its_oxygens_on_Hf": 0.61}}, "Si_O_Si_bridges": 40, "oxygens_on_one_Si": 16, "O_O_bonds": 0}, "structure_from_the_learned_potentials": {"cell_angstrom": [10.5, 10.5, 29.0], "elements": "Si O Si O O O O O O Si O O Si O O O Si O O O Si O O O Si O O O O O Si O Si Si Si Si Si Si O O O O O Si Si O O O Si O O Si O Si Si O O Si O Si O O O O Si O O O O O Si O O O O Hf O O O O Hf O O Hf O Hf Hf O O O O O Hf O Hf O Hf O Hf Hf Hf O Hf O Hf O Hf O Hf O O Hf O O Hf O Hf O O O O O O Hf Hf Hf Hf O O O O Hf O O O O O O O O O Hf O O O O O Ga O Ga Ga Zr O O Zr O O O Zr O O O Ga O Zr O", "tags": "1101011001111011100000001111101011110001110010010010100110011011100100011222211212221212111121121112121222112221121122111211122112222222111122121111111111111111111111", "positions_angstrom": [[8.493, 3.72, 12.426], [7.134, 4.541, 12.671], [9.562, 9.841, 6.542], [0.772, 7.488, 15.665], [8.583, 8.67, 5.934], [5.891, 5.706, 14.774], [3.498, 2.425, 11.158], [3.155, 3.699, 8.097], [9.185, 4.072, 5.837], [0.803, 4.632, 13.478], [0.704, 9.409, 9.752], [3.878, 0.378, 12.68], [7.245, 7.277, 9.643], [2.905, 9.26, 7.83], [8.468, 8.041, 10.419], [5.572, 0.646, 10.745], [2.348, 9.292, 9.463], [1.441, 1.63, 7.532], [7.373, 2.01, 6.016], [2.531, 6.176, 7.547], [7.741, 3.559, 6.468], [5.068, 5.57, 7.826], [2.299, 7.861, 5.606], [6.284, 1.317, 8.288], [4.033, 0.89, 11.102], [1.295, 2.939, 9.836], [1.141, 8.847, 13.291], [8.284, 9.951, 13.23], [0.495, 4.568, 19.849], [8.574, 0.166, 7.559], [4.347, 1.123, 14.115], [7.752, 3.458, 8.124], [4.243, 6.958, 10.682], [6.775, 1.298, 9.868], [8.612, 0.877, 13.974], [7.993, 8.439, 13.81], [7.122, 0.737, 7.032], [2.515, 6.272, 5.929], [0.587, 4.054, 7.552], [3.041, 0.119, 10.103], [1.814, 6.127, 17.606], [1.299, 4.259, 14.99], [2.121, 0.061, 5.628], [1.067, 1.28, 5.964], [7.721, 4.023, 9.678], [4.037, 5.784, 5.452], [10.129, 0.573, 5.629], [9.739, 4.4, 13.246], [3.575, 5.255, 8.381], [0.416, 9.106, 7.054], [8.38, 2.169, 13.02], [7.108, 8.424, 6.633], [8.182, 0.508, 10.161], [5.492, 5.781, 6.266], [1.964, 9.177, 6.503], [7.448, 5.636, 9.623], [3.66, 5.619, 9.93], [1.657, 3.068, 8.269], [7.347, 8.009, 8.192], [1.884, 2.689, 11.322], [6.695, 2.888, 10.277], [6.373, 9.893, 6.473], [3.089, 8.078, 10.3], [1.225, 6.244, 13.559], [0.451, 7.618, 14.059], [0.985, 2.749, 5.254], [1.237, 5.369, 5.381], [6.879, 7.678, 12.985], [6.233, 7.219, 6.0], [6.572, 4.59, 5.94], [0.334, 4.105, 5.952], [8.903, 3.825, 10.82], [9.23, 3.932, 18.22], [2.343, 8.181, 21.925], [0.58, 3.247, 23.74], [4.092, 7.067, 22.212], [5.838, 5.66, 21.726], [5.662, 9.131, 17.102], [4.132, 4.597, 19.658], [7.596, 0.44, 23.677], [5.906, 0.278, 19.602], [4.088, 3.251, 23.738], [0.587, 0.438, 23.683], [4.086, 1.816, 22.214], [4.501, 1.772, 20.033], [0.592, 7.064, 22.218], [2.278, 5.475, 19.533], [7.584, 3.25, 23.736], [1.117, 7.192, 19.924], [3.668, 4.452, 15.916], [2.358, 8.691, 17.845], [0.364, 1.628, 20.103], [9.334, 4.4, 23.313], [3.766, 7.515, 15.686], [2.458, 2.82, 16.131], [2.33, 0.404, 21.728], [0.379, 7.93, 17.774], [7.508, 6.811, 20.155], [9.332, 0.158, 19.646], [2.334, 4.399, 23.313], [2.481, 8.899, 19.835], [5.836, 2.932, 21.918], [2.41, 6.075, 15.749], [4.085, 5.691, 23.68], [0.582, 1.814, 22.211], [4.098, 8.499, 23.74], [0.336, 2.88, 18.618], [7.581, 3.453, 16.192], [5.837, 4.401, 23.307], [7.592, 8.5, 23.738], [5.843, 8.184, 21.917], [9.014, 5.45, 19.582], [1.215, 1.394, 12.046], [9.335, 5.66, 21.732], [7.543, 10.014, 16.932], [5.491, 3.424, 17.6], [9.345, 9.652, 23.309], [9.346, 8.182, 21.925], [1.798, 10.304, 15.723], [4.129, 9.851, 19.184], [7.669, 9.629, 19.056], [0.597, 8.497, 23.746], [9.416, 6.754, 18.192], [5.778, 5.831, 19.548], [7.476, 2.827, 18.092], [7.587, 1.816, 22.207], [5.845, 9.649, 23.308], [7.469, 8.48, 15.392], [4.525, 10.359, 15.065], [5.84, 0.407, 21.726], [7.583, 5.692, 23.685], [7.592, 7.067, 22.212], [4.089, 0.44, 23.682], [2.333, 2.928, 21.928], [9.341, 0.407, 21.722], [2.328, 5.656, 21.73], [3.85, 7.143, 20.059], [6.402, 1.025, 17.786], [2.295, 3.52, 18.241], [4.485, 6.467, 12.201], [0.586, 5.689, 23.69], [2.344, 9.649, 23.314], [0.468, 9.505, 19.335], [9.334, 2.934, 21.92], [9.664, 9.459, 16.932], [7.183, 4.383, 19.462], [0.682, 2.111, 16.732], [9.354, 9.585, 10.006], [7.893, 0.78, 15.411], [0.097, 0.418, 16.289], [4.083, 2.923, 18.704], [5.726, 7.362, 16.027], [5.88, 6.32, 17.625], [5.393, 2.313, 14.268], [3.692, 9.966, 16.894], [9.382, 7.592, 13.783], [1.661, 3.975, 12.288], [7.573, 1.583, 20.104], [1.59, 0.228, 13.63], [10.227, 0.782, 14.409], [5.707, 7.49, 10.145], [2.861, 1.838, 14.394], [6.111, 6.035, 12.928], [3.546, 1.474, 17.212], [5.807, 3.819, 15.59], [9.151, 1.324, 18.012]]}, "structure_after_r2SCAN": {"cell_angstrom": [10.5, 10.5, 29.0], "elements": "Si O Si O O O O O O Si O O Si O O O Si O O O Si O O O Si O O O O O Si O Si Si Si Si Si Si O O O O O Si Si O O O Si O O Si O Si Si O O Si O Si O O O O Si O O O O O Si O O O O Hf O O O O Hf O O Hf O Hf Hf O O O O O Hf O Hf O Hf O Hf Hf Hf O Hf O Hf O Hf O Hf O O Hf O O Hf O Hf O O O O O O Hf Hf Hf Hf O O O O Hf O O O O O O O O O Hf O O O O O Ga O Ga Ga Zr O O Zr O O O Zr O O O Ga O Zr O", "tags": "1101011001111011100000001111101011110001110010010010100110011011100100011222211212221212111121121112121222112221121122111211122112222222111122121111111111111111111111", "positions_angstrom": [[8.468, 3.954, 12.341], [7.13, 4.822, 12.538], [9.562, 9.841, 6.542], [0.707, 7.773, 15.485], [8.583, 8.67, 5.934], [5.937, 6.02, 14.679], [3.453, 2.56, 11.081], [3.155, 3.699, 8.097], [9.185, 4.072, 5.837], [0.773, 4.934, 13.314], [0.657, 9.466, 9.724], [3.796, 0.573, 12.638], [7.217, 7.31, 9.641], [2.905, 9.26, 7.83], [8.428, 8.096, 10.42], [5.503, 0.739, 10.72], [2.305, 9.354, 9.449], [1.441, 1.63, 7.532], [7.373, 2.01, 6.016], [2.531, 6.176, 7.547], [7.741, 3.559, 6.468], [5.068, 5.57, 7.826], [2.299, 7.861, 5.606], [6.284, 1.317, 8.288], [3.96, 1.012, 11.047], [1.238, 3.02, 9.813], [1.042, 9.158, 13.177], [8.232, 10.23, 13.107], [0.455, 4.959, 19.678], [8.574, 0.166, 7.559], [4.295, 1.418, 14.002], [7.752, 3.458, 8.124], [4.187, 7.027, 10.657], [6.745, 1.354, 9.872], [8.53, 1.148, 13.877], [7.906, 8.731, 13.679], [7.122, 0.737, 7.032], [2.515, 6.272, 5.929], [0.587, 4.054, 7.552], [2.972, 0.208, 10.071], [1.797, 6.486, 17.439], [1.292, 4.615, 14.825], [2.121, 0.061, 5.628], [1.067, 1.28, 5.964], [7.695, 4.077, 9.645], [4.037, 5.784, 5.452], [10.129, 0.573, 5.629], [9.717, 4.626, 13.144], [3.575, 5.255, 8.381], [0.416, 9.106, 7.054], [8.292, 2.428, 12.929], [7.108, 8.424, 6.633], [8.148, 0.562, 10.159], [5.492, 5.781, 6.266], [1.964, 9.177, 6.503], [7.41, 5.681, 9.565], [3.629, 5.67, 9.919], [1.657, 3.068, 8.269], [7.347, 8.009, 8.192], [1.856, 2.882, 11.296], [6.678, 2.948, 10.264], [6.373, 9.893, 6.473], [3.048, 8.15, 10.283], [1.108, 6.554, 13.317], [0.352, 7.898, 13.89], [0.985, 2.749, 5.254], [1.237, 5.369, 5.381], [6.761, 7.994, 12.868], [6.233, 7.219, 6.0], [6.572, 4.59, 5.94], [0.334, 4.105, 5.952], [8.902, 3.944, 10.749], [9.166, 4.252, 18.088], [2.301, 8.566, 21.749], [0.538, 3.633, 23.564], [4.05, 7.453, 22.036], [5.795, 6.046, 21.55], [5.59, 9.446, 16.998], [4.099, 4.972, 19.49], [7.554, 0.826, 23.501], [5.855, 0.637, 19.447], [4.046, 3.637, 23.562], [0.544, 0.824, 23.507], [4.043, 2.202, 22.038], [4.47, 2.154, 19.875], [0.55, 7.45, 22.042], [2.246, 5.86, 19.363], [7.542, 3.636, 23.56], [1.072, 7.571, 19.766], [3.645, 4.791, 15.749], [2.317, 9.015, 17.708], [0.3, 2.005, 19.92], [9.292, 4.786, 23.137], [3.691, 7.849, 15.465], [2.42, 3.175, 15.986], [2.288, 0.79, 21.552], [0.331, 8.293, 17.573], [7.469, 7.185, 19.976], [9.286, 0.524, 19.482], [2.292, 4.785, 23.138], [2.412, 9.273, 19.679], [5.794, 3.317, 21.742], [2.372, 6.399, 15.586], [4.042, 6.077, 23.504], [0.54, 2.199, 22.035], [4.056, 8.885, 23.564], [0.321, 3.287, 18.463], [7.541, 3.745, 16.016], [5.795, 4.787, 23.132], [7.549, 8.886, 23.562], [5.8, 8.57, 21.741], [8.959, 5.809, 19.408], [1.147, 1.652, 12.067], [9.293, 6.046, 21.557], [7.466, 10.31, 16.802], [5.456, 3.764, 17.427], [9.303, 10.038, 23.133], [9.303, 8.567, 21.749], [1.67, 10.7, 15.723], [4.054, 10.246, 19.039], [7.612, 9.989, 18.942], [0.554, 8.882, 23.57], [9.406, 7.082, 18.015], [5.728, 6.218, 19.376], [7.41, 3.178, 17.922], [7.545, 2.202, 22.031], [5.802, 10.035, 23.132], [7.391, 8.795, 15.254], [4.473, 10.695, 15.004], [5.797, 0.793, 21.55], [7.541, 6.078, 23.509], [7.55, 7.453, 22.037], [4.046, 0.826, 23.506], [2.291, 3.314, 21.752], [9.298, 0.792, 21.546], [2.286, 6.041, 21.554], [3.804, 7.528, 19.895], [6.347, 1.36, 17.637], [2.265, 3.916, 18.092], [4.414, 6.597, 12.191], [0.544, 6.074, 23.514], [2.301, 10.035, 23.138], [0.408, 9.877, 19.156], [9.292, 3.32, 21.744], [9.574, 9.758, 16.762], [7.116, 4.765, 19.272], [0.618, 2.568, 16.558], [9.311, 9.638, 10.001], [7.755, 1.063, 15.278], [-0.074, 0.859, 16.265], [4.046, 3.298, 18.541], [5.63, 7.713, 15.857], [5.77, 6.668, 17.454], [5.348, 2.608, 14.098], [3.633, 10.34, 16.82], [9.277, 7.859, 13.642], [1.66, 4.242, 12.162], [7.553, 1.964, 19.909], [1.507, 0.502, 13.649], [10.123, 1.087, 14.361], [5.673, 7.513, 10.126], [2.825, 2.147, 14.29], [6.097, 6.3, 12.835], [3.489, 1.848, 17.112], [5.771, 4.129, 15.41], [9.139, 1.602, 17.762]]}, "run_times": ["melt and quench of 2 cells with the learned potential PET-MAD, 64 runs (166 atoms): 2,154 to 4,766 s each on 4 vCPUs (AMD EPYC, Intel Xeon).", "r²SCAN relaxation, 128 runs (166 atoms): 99 to 749 s each on 16 vCPUs (AMD EPYC, Intel Xeon).", "HSE06 single point, 4 runs (166 atoms): 464 to 892 s each on 16 vCPUs (AMD EPYC, Intel Xeon)."]}